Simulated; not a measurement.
{"formula": "Rb3YF6", "space_group": "Fm-3m", "property": "refractive index and optical absorption", "method": {"name": "r²SCAN by independent particles, moved to HSE06's gap, without excitons, local fields, phonons or spin–orbit coupling", "program": "dft", "known_error": "In our tests on 54 crystals with direct gaps over 1.2 eV, it missed the refractive index measured below the gap by 3% on average, while Abbe numbers were about a quarter too high, and absorption near the edge was often only half the measured."}, "notes": ["The onsets rest on HSE06's gap, which is too narrow in such halides, and leave out excitons, which lower a real edge and so take back part of that error. In our tests on five, that gap lay from 1.5 eV under the measured edge of absorption to 0.3 above it.", "The remaining notes are on the crystal's structure and ground state.", "The gap of a halide in r²SCAN is typically 25 to 35% too narrow, by our tests."], "structure": {"cell": {"a": 9.566}, "sites": [["Rb", "4a", 0, 0, 0], ["Rb", "8c", 0.25, 0.25, 0.25], ["Y", "4b", 0.5, 0.5, 0.5], ["F", "24e", 0.2745, 0, 0]], "relaxed_in": "r²SCAN", "starting_structure": "a calculated one from the Materials Cloud three-dimensional crystals database, as copied in the data set Massive Atomic Diversity"}, "values": {"refractive_index_at_long_wavelengths": 1.4, "electronic_permittivity": 1.97, "refractive_index_at_589_nm": 1.41, "abbe_number": 92, "onset_of_direct_absorption_at_1_per_μm_eV": 7.94, "onset_above_band_gap_eV": 0.07, "onset_of_direct_absorption_at_10_per_μm_eV": 9.12, "direct_absorption_at_589_nm_per_μm": 0, "efficiency_of_an_ideal_solar_cell_0.5_μm_thick_by_direct_absorption_percent": 0.0}, "ground_state": {"method": "r²SCAN", "program": "dft", "energy_above_hull_meV_per_atom": 66, "magnetic_order": "none"}, "notes_on_the_results": {"notes": ["Every transition is moved up by 1.22 eV, which makes the least direct gap 7.88 eV, as in HSE06. That is also its band gap, to within 0.02 eV.", "The transition across r²SCAN's least direct gap, at Γ, is allowed: its Kane energy 2|p|²/m is 1.79 eV, as a mean over polarisations. That is summed over the 3 transitions within about 0.03 eV of the lowest.", "Up to 15 eV, the mean ε₂, smoothed, has peaks of 4.3 at 11.2 eV, 0.66 at 13.3 eV and 2.3 at 14.6 eV.", "The remaining notes are on the crystal's structure and ground state.", "Another structure of this formula, one built by analogy with a form of K₃YF₆, in space group P2_1/c, lies 57 meV per atom below the crystal."]}, "run_times": {"this_property": ["HSE06 single point with band energies (10 atoms, 3×3×3 k-mesh, bands at 3 k-points): 15 s on 16 vCPUs (AMD EPYC).", "r²SCAN single point with independent-particle optics, 2 runs (10 atoms, 4×4×4 k-mesh): 7 s (1 k-point for the optics, 35 empty bands) and 44 s (54 empty bands) on 4 vCPUs (AMD EPYC).", "Together these used 7.4 vCPU-minutes."]}}